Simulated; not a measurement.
{"material": "amorphous C₆₂B₃₈ at 3.042 g/cm³", "family": "covalent amorphous films", "design": {"base": "B", "second": "C", "second_percent": 62, "third": null, "third_percent": 0, "fourth": null, "fourth_percent": 0, "packing": 100}, "nominal_atomic_percent": {"B": 38.0, "C": 62.0}, "method": "One cell of this glass, which learned potentials quenched from the melt and DFT then relaxed. One cell's values scatter about the glass's. Springs hindered gas molecules from forming while it was hot, and where there is Si they also hinder any O from bonding to C or H. The density is an input. So fast a quench leaves far more dangling bonds than a real film has, and the composition may really crystallise or unmix. VASP then calculated the cells in r²SCAN+rVV10 at one k-point, without spin. A cell counts as relaxed if no force is over 0.15 eV/Å. A learned potential proposes how the ions follow a strain or a field, and directions in which it slides are pinned. That can leave one cell's modulus a fifth too high. The moduli are Voigt's averages, an upper bound. Neighbours are counted within 0.4 Å of the sum of their covalent radii but not across four-membered rings, and their means are over the atoms other than hydrogen. The mean bond length averages each kind of bond's median, and leaves out bonds to hydrogen. The formation energy is from the elements' crystals and molecules, whose runs had their own cutoff and k-meshes, with no correction. The electrons' responses are plain r²SCAN's. The spectrum is of independent electrons on a finer mesh, with the empty bands raised by HSE06's shift. The index is at 633 nm, from ε∞ in a finite field, with that spectrum's dispersion. A defect's absorption can pull a cell's index below √ε∞.", "check_against_measurements": {"summary": "Against measurements on deposited films, at their measured densities, this method's mean error, and its root-mean-square error in a change, were: Young's modulus 15% high and 31% (9 cases, and 4 with no value); index 31% high and 76% (10 cases, and 7 with no value); dielectric constant κ 4% low and 23% (13 cases, and 1 with no value). Over amorphous materials of all sorts, they were 1% high and 2% for 50 bond lengths, and 1% high and 13% for 53 coordination numbers. The index did no better than predicting no change. No formation energy or thermal conductivity was compared.", "properties": {"Young's modulus": {"bar": "missed, with an error in a change of 31%, against a bar of 22% and 143% for predicting no change", "least_change_taken_as_resolved": "37%"}, "dielectric constant κ": {"bar": "missed, with an error in a change of 23%, against a bar of 15% and 40% for predicting no change", "least_change_taken_as_resolved": "27%"}, "mean bond length": {"bar": "missed, with an error in a change of 2.7% among films, against a bar of 2% and 22% for predicting no change", "least_change_taken_as_resolved": "4%"}, "mean coordination number": {"bar": "missed, with an error in a change of 13% (15% among films), against a bar of 10% and 69% for predicting no change", "least_change_taken_as_resolved": "17%"}}, "failed": {"refractive index": "an error in a change of 76%, against a bar of 3.5% and 18% for predicting no change"}}, "atoms_in_the_cell": {"B": 38, "C": 62}, "density_g_per_cm3": 3.042, "mean_coordination": 4.36, "mean_bond_length_angstrom": 1.597, "formation_energy_ev_per_atom": 0.495, "pressure_gpa": 23.727, "hse06_gap_between_levels_at_gamma_ev": 0.824, "failures": ["It gave no elastic constants. The learned potential, which proposes the ions' moves, kept sliding into other minima.", "It gave no response to a field. Its ε∞ was very uneven or far too large, as a level in the gap can make it, and is left out."], "structure_from_the_learned_potential": {"cubic_cell_side_angstrom": 8.576, "positions_angstrom": {"B": [[6.663, 1.359, 1.39], [2.935, 8.43, 5.181], [1.113, 6.224, 4.835], [3.751, 3.529, 1.062], [8.178, 7.079, 4.803], [4.439, 2.234, 0.158], [6.115, 6.286, 3.708], [6.228, 7.426, 1.266], [4.639, 4.872, 5.984], [1.485, 1.516, 3.037], [7.332, 4.271, 2.696], [5.261, 8.318, 3.52], [2.405, 0.511, 1.809], [1.137, 7.213, 7.197], [2.555, 8.165, 7.529], [4.065, 7.192, 7.092], [4.422, 2.041, 5.537], [5.632, 4.194, 4.729], [2.508, 6.921, 3.989], [4.669, 8.233, 0.826], [5.017, 4.895, 2.179], [1.912, 2.206, 6.936], [5.098, 2.148, 2.768], [2.029, 3.0, 0.759], [7.897, 8.387, 7.147], [5.16, 1.039, 6.896], [5.358, 7.244, 8.218], [4.057, 0.444, 2.115], [1.629, 8.346, 3.023], [1.54, 2.695, 5.281], [1.216, 7.835, 4.634], [4.92, 4.267, 8.571], [7.399, 5.425, 6.671], [3.814, 3.467, 6.575], [0.665, 5.194, 1.5], [6.468, 2.968, 6.671], [6.951, 0.828, 5.118], [3.768, 1.873, 7.238]], "C": [[8.436, 2.055, 1.144], [8.252, 2.78, 4.591], [8.285, 4.857, 0.24], [3.21, 3.533, 3.708], [7.183, 4.108, 1.033], [7.716, 8.282, 3.057], [1.978, 1.387, 0.588], [7.615, 6.072, 8.143], [1.367, 7.699, 1.625], [0.465, 3.895, 5.117], [4.185, 3.386, 2.533], [8.456, 7.362, 8.124], [7.448, 8.397, 1.572], [5.961, 7.615, 5.773], [7.36, 2.708, 0.537], [8.441, 1.29, 7.492], [0.201, 3.919, 7.68], [8.512, 1.38, 4.983], [4.347, 0.997, 3.519], [2.496, 5.47, 6.635], [7.339, 7.823, 5.813], [5.279, 3.932, 7.151], [0.185, 4.739, 6.381], [4.022, 6.107, 2.089], [0.376, 0.387, 3.793], [1.857, 6.312, 1.502], [0.509, 1.055, 0.321], [5.999, 4.764, 3.411], [3.214, 6.127, 0.747], [1.206, 5.852, 6.341], [4.895, 7.402, 2.186], [7.728, 2.695, 7.616], [1.378, 3.785, 1.978], [2.42, 2.214, 4.114], [2.703, 4.364, 7.5], [2.632, 1.094, 7.895], [6.336, 6.223, 0.308], [7.597, 6.708, 3.443], [5.978, 1.753, 5.879], [6.631, 0.51, 3.635], [1.593, 3.436, 7.849], [2.657, 5.936, 2.779], [6.21, 4.614, 6.125], [0.86, 4.931, 4.002], [5.284, 8.081, 6.917], [8.404, 5.465, 2.914], [7.747, 2.847, 3.249], [2.112, 4.505, 3.181], [5.082, 1.159, 0.999], [1.59, 8.439, 6.094], [3.689, 6.069, 6.134], [5.196, 7.184, 4.646], [3.454, 4.79, 0.143], [0.807, 1.168, 6.242], [3.73, 7.047, 4.977], [3.675, 7.298, 8.548], [0.171, 8.173, 0.797], [5.95, 4.914, 0.888], [6.638, 1.856, 2.948], [4.146, 3.651, 4.969], [3.446, 1.216, 4.59], [0.468, 2.553, 2.368]]}}, "structure_relaxed_by_dft": {"cubic_cell_side_angstrom": 8.576, "positions_angstrom": {"B": [[6.644, 1.348, 1.413], [2.974, 8.448, 5.255], [1.111, 6.242, 4.815], [3.79, 3.374, 1.073], [8.202, 7.14, 4.775], [4.564, 2.137, 0.097], [6.162, 6.354, 3.775], [6.294, 7.36, 1.399], [4.616, 4.863, 5.992], [1.479, 1.515, 3.039], [7.322, 4.391, 3.005], [5.291, 8.337, 3.513], [2.46, 0.557, 1.839], [1.127, 7.261, 7.144], [2.517, 8.18, 7.574], [4.067, 7.161, 7.081], [4.426, 2.02, 5.59], [5.572, 4.213, 4.744], [2.508, 6.908, 3.993], [4.561, 8.189, 0.789], [4.989, 4.803, 2.286], [1.851, 2.153, 7.015], [5.092, 2.262, 2.931], [2.056, 3.135, 0.738], [7.896, 8.422, 7.14], [5.164, 0.988, 6.921], [5.382, 7.207, 8.248], [4.116, 0.248, 2.206], [1.667, 8.341, 2.996], [1.44, 2.652, 5.268], [1.234, 7.849, 4.613], [4.954, 4.106, 0.05], [7.376, 5.439, 6.666], [3.811, 3.437, 6.566], [0.611, 5.168, 1.491], [6.47, 2.955, 6.654], [6.943, 0.854, 5.105], [3.794, 1.852, 7.228]], "C": [[8.441, 2.071, 1.136], [8.243, 2.8, 4.565], [8.275, 4.878, 0.164], [3.161, 3.527, 3.723], [7.164, 4.131, 0.757], [7.746, 8.321, 3.059], [2.071, 1.453, 0.631], [7.621, 6.111, 8.109], [1.369, 7.69, 1.614], [0.439, 3.915, 5.12], [4.15, 3.375, 2.538], [8.441, 7.408, 8.114], [7.465, 8.432, 1.585], [5.986, 7.635, 5.779], [7.386, 2.703, 0.491], [8.497, 1.316, 7.477], [0.197, 3.931, 7.621], [8.56, 1.406, 4.934], [4.35, 1.036, 3.523], [2.494, 5.454, 6.63], [7.361, 7.893, 5.798], [5.267, 3.917, 7.169], [0.163, 4.765, 6.361], [4.026, 6.041, 2.079], [0.393, 0.394, 3.8], [1.82, 6.293, 1.523], [0.55, 1.087, 0.329], [5.966, 4.888, 3.499], [3.214, 6.017, 0.752], [1.206, 5.857, 6.331], [4.895, 7.371, 2.161], [7.755, 2.699, 7.576], [1.336, 3.806, 1.962], [2.41, 2.222, 4.147], [2.705, 4.312, 7.433], [2.627, 1.095, 7.902], [6.345, 6.228, 0.338], [7.603, 6.77, 3.423], [5.989, 1.73, 5.901], [6.647, 0.557, 3.623], [1.565, 3.434, 7.808], [2.646, 5.91, 2.782], [6.188, 4.607, 6.139], [0.85, 4.948, 3.99], [5.309, 8.018, 6.953], [8.365, 5.491, 2.896], [7.712, 2.9, 3.214], [2.08, 4.489, 3.188], [5.144, 1.031, 0.886], [1.607, 8.455, 6.057], [3.686, 6.054, 6.13], [5.185, 7.25, 4.656], [3.404, 4.644, 0.157], [0.847, 1.192, 6.193], [3.729, 7.066, 4.996], [3.634, 7.214, 8.526], [0.198, 8.208, 0.79], [6.009, 4.876, 0.916], [6.597, 1.901, 2.92], [4.128, 3.677, 4.963], [3.444, 1.211, 4.619], [0.464, 2.568, 2.375]]}}, "run_times": ["melt and quenches on learned NEPs in LAMMPS, and an anneal on PET-MAD-S 1.6, 6 runs (100 atoms): 3,734 to 6,099 s each on 4 vCPUs (AMD EPYC, Intel Xeon).", "r²SCAN+rVV10 relaxation in VASP, 6 runs (100 atoms): 345 to 987 s each on 16 vCPUs (AMD EPYC, Intel Xeon).", "r²SCAN response to a field in VASP, 3 runs (100 atoms): 723 to 939 s each on 16 vCPUs (AMD EPYC, Intel Xeon).", "r²SCAN+rVV10 force constants in VASP (100 atoms): 527 s on 16 vCPUs (AMD EPYC).", "r²SCAN+rVV10 elastic constants in VASP, with no result, 2 runs: 282 to 390 s each on 16 vCPUs (AMD EPYC, Intel Xeon).", "HSE06 levels in VASP, 4 runs (100 atoms): 35 to 70 s each on 16 vCPUs (AMD EPYC, Intel Xeon).", "r²SCAN optical spectrum in VASP, 4 runs (100 atoms): 199 to 235 s each on 16 vCPUs (AMD EPYC).", "r²SCAN response to a field in VASP, with no result: 45 s on 16 vCPUs (AMD EPYC).", "r²SCAN+rVV10 elastic constants in VASP, 4 runs (100 atoms): 524 to 1,132 s each on 16 vCPUs (AMD EPYC, Intel Xeon).", "r²SCAN+rVV10 force constants in VASP, with no result, 2 runs: 260 to 300 s each on 16 vCPUs (AMD EPYC)."]}